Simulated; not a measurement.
{"material": "amorphous Al₇₀Ta₂₄Ti₆ oxide", "family": "amorphous high-κ oxides", "design": {"base": "Al", "second": "Ti", "second_percent": 6, "third": "Ta", "third_percent": 24, "fourth": null, "fourth_percent": 0, "nitrogen": 0}, "nominal_atomic_percent": {"Al": 25.27, "O": 63.9, "Ta": 8.66, "Ti": 2.17}, "method": "One cell of this glass, which learned potentials quenched from the melt and DFT then relaxed. One cell's values scatter about the glass's. Springs kept the hot anions from pairing. So fast a quench leaves more disorder than a real glass has, and the composition may really crystallise or unmix. VASP then calculated the cells in r²SCAN+rVV10 at one k-point, without spin. A learned potential proposes how the ions follow a strain or a field, and directions in which it slides are pinned. That can leave one cell's modulus a fifth too high. The moduli are Voigt's averages, an upper bound. Neighbours are counted within 1.32 times the cation's usual distance to its three nearest anions, and their means are over the cations. The mean bond length averages each kind of bond's median. The formation energy is from the elements' crystals and molecules, with no correction. The electrons' responses are plain r²SCAN's. The spectrum is of independent electrons on a finer mesh, with the empty bands raised by HSE06's shift. Tauc's line is fitted where α is 30,000 to 200,000 per cm, and no gap is given where it ends well below the cells' lowest transitions. The index is at 633 nm, from ε∞ in a finite field, with that spectrum's dispersion.", "check_against_measurements": {"summary": "Against measurements on dense films and bulk glasses of oxides and oxynitrides, this method's mean error, and its root-mean-square error in a change, were: density 1% low and 5% (45 cases); Young's modulus 18% low and 21% (29 cases); index 1% high and 3% (34 cases); dielectric constant κ 3% low and 37% (76 cases); Tauc gap 13% low and 23% (31 cases, and 1 with no value). Over amorphous materials of all sorts, they were 1% high and 2% for 50 bond lengths, and 1% high and 13% for 53 coordination numbers. No formation energy or thermal conductivity was compared.", "properties": {"density": {"bar": "met", "least_change_taken_as_resolved": "12%"}, "Young's modulus": {"bar": "missed, with an error in a change of 21% (23% among films), against a bar of 11% and 64% for predicting no change", "least_change_taken_as_resolved": "26%"}, "refractive index": {"bar": "missed, with an error in a change of 4.1% among films, against a bar of 3.5% and 19% for predicting no change", "least_change_taken_as_resolved": "7%"}, "dielectric constant κ": {"bar": "missed, with an error in a change of 37% (45% among films), against a bar of 15% and 90% for predicting no change", "least_change_taken_as_resolved": "57%"}, "Tauc gap": {"bar": "missed, with an error in a change of 23%, against a bar of 9% and 39% for predicting no change", "least_change_taken_as_resolved": "26%"}, "mean bond length": {"bar": "missed, with an error in a change of 2.7% among films, against a bar of 2% and 22% for predicting no change", "least_change_taken_as_resolved": "4%"}, "mean coordination number": {"bar": "missed, with an error in a change of 13% (15% among films), against a bar of 10% and 69% for predicting no change", "least_change_taken_as_resolved": "17%"}}}, "atoms_in_the_cell": {"Al": 25, "O": 64, "Ta": 9, "Ti": 2}, "density_g_per_cm3": 5.064, "youngs_modulus_gpa": 146.24, "mean_coordination": 5.083, "mean_bond_length_angstrom": 1.869, "formation_energy_ev_per_atom": -3.15, "static_dielectric_constant": 13.358, "refractive_index": 1.89, "tauc_gap_ev": 4.823, "bulk_modulus_gpa": 103.369, "shear_modulus_gpa": 57.839, "electronic_dielectric_constant": 3.471, "hse06_gap_between_levels_at_gamma_ev": 4.476, "failures": [], "structure_from_the_learned_potential": {"cubic_cell_side_angstrom": 10.419, "positions_angstrom": {"Al": [[2.329, 8.524, 6.897], [4.016, 5.848, 8.551], [5.179, 8.592, 5.259], [5.704, 4.289, 6.435], [8.606, 9.414, 2.229], [4.904, 6.29, 0.685], [7.404, 9.213, 6.911], [9.065, 2.104, 2.564], [5.65, 0.548, 0.085], [10.115, 7.313, 7.214], [9.367, 4.955, 2.991], [7.595, 6.4, 5.263], [6.239, 8.484, 9.841], [9.921, 5.893, 0.007], [4.204, 6.027, 3.405], [3.875, 2.982, 4.562], [0.997, 4.223, 8.177], [0.306, 2.773, 10.242], [4.429, 1.365, 2.363], [3.746, 8.772, 10.366], [7.516, 6.66, 2.127], [6.134, 3.938, 2.718], [1.74, 6.456, 1.993], [1.654, 3.389, 2.172], [5.485, 9.145, 2.594]], "O": [[5.855, 0.352, 1.831], [9.945, 4.209, 4.507], [8.388, 6.308, 3.687], [2.521, 10.125, 7.694], [8.51, 6.336, 6.809], [0.063, 4.451, 9.674], [7.202, 8.371, 2.286], [9.277, 6.882, 9.105], [4.656, 4.805, 10.019], [5.647, 9.971, 6.701], [4.971, 8.202, 1.114], [3.966, 4.159, 6.043], [3.434, 8.898, 5.505], [5.855, 9.917, 4.232], [2.16, 9.309, 0.285], [3.451, 1.655, 5.796], [1.426, 3.457, 6.363], [8.925, 3.038, 7.029], [6.727, 4.92, 5.241], [10.363, 10.289, 9.277], [6.047, 5.675, 2.069], [4.852, 7.637, 3.743], [3.44, 6.023, 1.789], [8.645, 0.676, 1.687], [2.654, 4.789, 8.261], [3.918, 1.182, 0.562], [9.236, 9.223, 3.831], [1.057, 2.446, 8.645], [7.99, 3.546, 2.704], [0.48, 1.055, 6.387], [5.372, 2.026, 4.048], [2.669, 5.877, 4.441], [4.71, 4.386, 3.721], [4.921, 9.682, 9.481], [2.255, 3.324, 0.487], [6.289, 2.583, 6.808], [1.099, 7.973, 8.277], [6.937, 8.141, 8.254], [5.646, 5.582, 7.704], [0.84, 8.34, 5.847], [7.922, 0.337, 5.716], [0.129, 2.581, 1.641], [6.623, 6.753, 10.226], [2.826, 2.546, 3.167], [0.822, 4.98, 2.425], [0.905, 6.852, 0.466], [9.528, 8.931, 0.781], [3.256, 6.875, 7.032], [7.197, 9.849, 10.362], [3.658, 2.263, 8.522], [7.682, 4.388, 8.925], [9.167, 8.868, 6.817], [5.134, 2.994, 1.574], [3.719, 10.112, 2.854], [6.753, 7.904, 5.693], [3.928, 7.168, 9.659], [1.707, 7.913, 2.9], [1.203, 10.337, 4.223], [9.002, 2.17, 9.913], [8.871, 5.766, 1.372], [0.624, 5.699, 6.995], [7.911, 0.59, 8.292], [6.085, 2.09, 9.638], [9.554, 1.61, 4.217]], "Ta": [[6.159, 0.903, 5.505], [4.03, 2.974, 10.246], [2.356, 1.485, 7.319], [10.1, 2.77, 5.653], [10.076, 9.913, 5.305], [0.623, 8.656, 9.997], [7.457, 6.194, 8.474], [2.411, 5.379, 6.189], [7.584, 2.433, 8.459]], "Ti": [[8.806, 0.264, 10.114], [2.498, 9.196, 3.843]]}}, "structure_relaxed_by_dft": {"cubic_cell_side_angstrom": 10.392, "positions_angstrom": {"Al": [[2.311, 8.493, 6.875], [4.01, 5.835, 8.519], [5.155, 8.569, 5.263], [5.699, 4.292, 6.411], [8.57, 9.381, 2.21], [4.884, 6.284, 0.684], [7.375, 9.228, 6.917], [9.042, 2.09, 2.569], [5.647, 0.566, 0.095], [10.092, 7.299, 7.182], [9.343, 4.948, 2.966], [7.579, 6.4, 5.222], [6.218, 8.467, 9.842], [9.908, 5.864, 10.382], [4.213, 6.01, 3.386], [3.871, 2.976, 4.554], [1.0, 4.202, 8.146], [0.331, 2.755, 10.217], [4.401, 1.367, 2.361], [3.732, 8.774, 10.32], [7.488, 6.641, 2.053], [6.123, 3.921, 2.716], [1.731, 6.432, 1.991], [1.646, 3.368, 2.167], [5.465, 9.122, 2.598]], "O": [[5.84, 0.362, 1.842], [9.901, 4.191, 4.481], [8.36, 6.306, 3.642], [2.527, 10.08, 7.689], [8.495, 6.321, 6.775], [0.071, 4.425, 9.636], [7.166, 8.346, 2.27], [9.27, 6.865, 9.066], [4.645, 4.81, 9.997], [5.601, 9.927, 6.707], [4.95, 8.192, 1.105], [3.965, 4.149, 6.033], [3.405, 8.866, 5.486], [5.81, 9.899, 4.236], [2.152, 9.287, 0.314], [3.512, 1.627, 5.784], [1.459, 3.428, 6.323], [8.923, 3.043, 7.041], [6.718, 4.913, 5.208], [10.348, 10.27, 9.264], [6.011, 5.662, 2.074], [4.833, 7.624, 3.733], [3.428, 6.013, 1.78], [8.64, 0.668, 1.679], [2.66, 4.763, 8.233], [3.897, 1.183, 0.565], [9.187, 9.199, 3.821], [1.072, 2.426, 8.607], [7.963, 3.529, 2.69], [0.482, 1.047, 6.369], [5.369, 2.03, 4.026], [2.671, 5.875, 4.412], [4.693, 4.368, 3.709], [4.92, 9.685, 9.457], [2.235, 3.304, 0.481], [6.275, 2.605, 6.822], [1.103, 7.947, 8.257], [6.916, 8.129, 8.253], [5.644, 5.579, 7.681], [0.813, 8.281, 5.836], [7.864, 0.36, 5.724], [0.125, 2.565, 1.643], [6.653, 6.749, 10.249], [2.817, 2.532, 3.168], [0.817, 4.958, 2.42], [0.924, 6.807, 0.448], [9.495, 8.858, 0.781], [3.257, 6.854, 7.013], [7.183, 9.828, 10.363], [3.673, 2.233, 8.489], [7.658, 4.388, 8.938], [9.136, 8.864, 6.82], [5.113, 2.995, 1.568], [3.694, 10.092, 2.839], [6.736, 7.889, 5.688], [3.957, 7.172, 9.612], [1.662, 7.896, 2.874], [1.198, 10.298, 4.226], [8.992, 2.172, 9.877], [8.847, 5.725, 1.339], [0.619, 5.665, 6.981], [7.88, 0.588, 8.276], [6.067, 2.108, 9.634], [9.522, 1.581, 4.22]], "Ta": [[6.08, 0.912, 5.516], [4.033, 2.97, 10.219], [2.367, 1.469, 7.301], [10.081, 2.766, 5.642], [10.022, 9.894, 5.295], [0.625, 8.621, 9.981], [7.445, 6.2, 8.452], [2.403, 5.364, 6.155], [7.572, 2.453, 8.449]], "Ti": [[8.781, 0.268, 10.077], [2.487, 9.162, 3.821]]}}, "run_times": ["melt and quench on the learned potential PET-MAD-S 1.6 (with VASP's single points, to correct its pressure), 6 runs (97 to 100 atoms): 5,681 to 6,074 s each on 4 vCPUs (AMD EPYC).", "r²SCAN+rVV10 relaxation in VASP, 6 runs (97 to 100 atoms): 214 to 1,735 s each on 16 vCPUs (AMD EPYC, Intel Xeon).", "r²SCAN response to a field in VASP, 4 runs (99 to 100 atoms): 687 to 1,555 s each on 16 vCPUs (AMD EPYC).", "r²SCAN+rVV10 force constants in VASP, 4 runs (99 to 100 atoms): 428 to 479 s each on 16 vCPUs (AMD EPYC).", "r²SCAN+rVV10 elastic constants in VASP, 6 runs (97 to 100 atoms): 567 to 1,385 s each on 16 vCPUs (AMD EPYC, Intel Xeon).", "HSE06 levels in VASP, 4 runs (99 to 100 atoms): 114 to 187 s each on 16 vCPUs (AMD EPYC, Intel Xeon).", "r²SCAN optical spectrum in VASP, 4 runs (99 to 100 atoms): 353 to 473 s each on 16 vCPUs (AMD EPYC, Intel Xeon)."]}